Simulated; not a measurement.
{"formula": "CdFe2I8", "space_group": "C2/m", "property": "refractive index and optical absorption", "method": {"name": "r²SCAN+U+rVV10 by independent particles, moved to HSE06's gap, without excitons, local fields, phonons or spin–orbit coupling", "program": "dft", "known_error": "We have no test on magnets, and in our tests on 54 other crystals with direct gaps over 1.2 eV, it missed the refractive index measured below the gap by 3% on average."}, "notes": ["In a magnet one shift for all transitions is crude, and those within an ion's own shell, which colour many such crystals, are missing. Local fields would lower the index and the absorption most for light polarised perpendicular to its chains. If p, d or f levels of I form a band edge, spin–orbit coupling mixes them, which can brighten a weak or forbidden transition, though not one that parity forbids.", "Spin–orbit coupling, which is left out, narrows the band gap by an estimated 0.12 eV, and may move the onsets by as much.", "The onsets share the error of HSE06's gap. In our tests on 44 magnetic insulators of 3d metals, HSE06 missed the measured gap, mostly an edge of absorption, by 0.7 eV on average, and was usually too wide.", "The remaining notes are on the crystal's structure and ground state.", "In our tests on five chlorides and bromides, the gap in r²SCAN with a U was up to 1.5 eV too narrow.", "With spin–orbit coupling a gap in r²SCAN+U+rVV10 is usually too narrow, so it needn't be nearer the real one than the gap without.", "r²SCAN+U+rVV10 can choose the wrong magnetic order, or give one to a crystal that really has none."], "caution": "Some of these results are doubtful; see the notes after them.", "structure": {"cell": {"a": 14.621, "b": 8.515, "c": 6.887, "beta": 92.54}, "sites": [["Cd", "2a", 0, 0, 0], ["Fe", "4i", 0.174, 0, 0.6248], ["I", "4i", 0.1751, 0, 0.2517], ["I", "4i", 0.3383, 0, 0.7445], ["I", "8j", 0.0857, 0.2409, 0.7527]], "relaxed_in": "r²SCAN+U+rVV10 (U = 2.5 eV on Fe)", "starting_structure": "a guess, made by putting other elements into another crystal's structure, and relaxing or resizing it with learned potentials"}, "values": {"refractive_index_at_long_wavelengths": 2.29, "electronic_permittivity": 5.25, "refractive_index_at_589_nm": 2.91, "refractive_index_at_589_nm_by_polarisation": {"along b": 2.61, "at 28° from c": 2.94, "at 31° from a": 3.17}, "birefringence_at_long_wavelengths": 0.171, "birefringence_at_589_nm": 0.557, "abbe_number": null, "onset_of_direct_absorption_at_1_per_μm_eV": 2.13, "onset_above_band_gap_eV": 0.08, "onset_of_direct_absorption_at_10_per_μm_eV": 2.25, "direct_absorption_at_589_nm_per_μm": 0.45, "efficiency_of_an_ideal_solar_cell_0.5_μm_thick_by_direct_absorption_percent": 19.3}, "ground_state": {"method": "r²SCAN+U+rVV10", "program": "dft", "energy_above_hull_meV_per_atom": 84, "magnetic_order": "antiferromagnetic"}, "notes_on_the_results": {"notes": ["Every transition is moved up by 0.66 eV, which makes the least direct gap 2.10 eV, as in HSE06. The band gap in HSE06 is 2.05 eV, and without phonons nothing is absorbed between the two.", "The transition across r²SCAN+U+rVV10's least direct gap is weak: its Kane energy 2|p|²/m is 0.12 eV, as a mean over polarisations. The first transition at that point whose mean Kane energy is 1 eV or more lies 2.78 eV higher.", "The polarisations' onsets lie close together: their spread, from where one reaches 1 per μm to where all do, is 0.07 eV.", "Up to 9 eV, the mean ε₂, smoothed by 0.1 eV, has peaks of 6.1 at 2.6 eV, 2.6 at 4.1 eV, 2.3 at 5.6 eV and 6.3 at 8.2 eV.", "Light of 589 nm lies above the direct gap, so the index there is the real part of a complex one, which we haven't tested and which can change fast with the wavelength. The mean index rises by 0.3081 from 656 to 486 nm, for an Abbe number of 6.2, which doesn't count, since the crystal absorbs at or near those wavelengths.", "Sunlight (AM1.5G) offers 13.5 mA/cm² above the band gap of 2.05 eV, of which a film 500 nm thick on a mirror, with no reflection at its front, absorbs 12.0. With only the radiative loss of a perfect absorber with that gap, a film's efficiency would be 19.3%.", "The remaining notes are on the crystal's structure and ground state.", "The crystal's relaxation moved far from the starting structure.", "The ground state's band edges weren't searched for again with spin–orbit coupling, so its gap with that may be too wide."]}, "run_times": {"this_property": ["HSE06 single point with band energies (22 atoms, 12 k-points, bands at 8 k-points, spin-polarised): 2.1 min on 32 vCPUs (Intel Xeon).", "r²SCAN+U+rVV10 single point with independent-particle optics (22 atoms, 48 k-points, 24-point k-mesh for the optics, 351 bands, k·p interpolation between the k-points, spin-polarised): 5.3 min on 16 vCPUs (Intel Xeon).", "r²SCAN+U+rVV10 single point with independent-particle optics (22 atoms, 48 k-points, 1 k-point for the optics, 59 empty bands, spin-polarised): 3.1 min on 16 vCPUs (Intel Xeon).", "Together these used 3.3 vCPU-hours."]}}